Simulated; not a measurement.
{"formula": "Hf3CoN", "space_group": "Cmcm", "property": "plasma frequency and Fermi velocity", "method": {"name": "r²SCAN", "program": "The DFT code and BoltzTraP2 26.3.1", "known_error": "In our tests on 28 metals, its plasma frequencies missed the measured ones by 13% in the median and were mostly too high, most of all in the magnets Fe and FeSn, at 1.7 and 2.6 times the measured."}, "notes": ["BoltzTraP2 interpolated the bands from 238 irreducible k-points. The sums over the Fermi surface are at 300 K, without spin–orbit coupling. The plasma frequency is Drude's, unscreened. All electrons are taken to have one mean free path λ, which isn't calculated. Correlations that make electrons heavier are left out.", "These are the figures of the magnetic order that is given, and can change much with that order.", "The remaining notes are on the crystal's structure and ground state.", "r²SCAN can give a metal moments that are too large, or that the real one lacks, and can choose the wrong order."], "structure": {"cell": {"a": 3.237, "b": 11.065, "c": 8.641}, "sites": [["Hf", "4c", 0, 0.0636, 0.25], ["Hf", "8f", 0, 0.3665, 0.0637], ["Co", "4c", 0, 0.7473, 0.25], ["N", "4a", 0, 0, 0]], "relaxed_in": "r²SCAN", "starting_structure": "a calculated one, made by putting other elements into a structure from the Materials Project or the Crystallography Open Database and relaxing it with the learned potential PET-OMat"}, "values": {"plasma_frequency_eV": 2.77, "rms_fermi_velocity_1e5_m_per_s": 3.68, "resistivity_times_mean_free_path_1e-16_ohm_m2": 24.8, "lowest_plasma_frequency_eV": 2.23, "highest_plasma_frequency_eV": 3.6, "resistivity_times_mean_free_path_along_best_axis_1e-16_ohm_m2": 14.6, "resistivity_times_mean_free_path_along_worst_axis_1e-16_ohm_m2": 38.7, "spin_polarisation_of_current_percent": 18}, "ground_state": {"method": "r²SCAN", "program": "dft", "energy_above_hull_meV_per_atom": 0, "magnetic_order": "ferromagnetic"}, "notes_on_the_results": {"notes": ["The plasma frequency is 3.60 eV along a, 2.25 along c and 2.23 along b, with a root mean square of 2.77.", "The resistivity times λ is 14.6 × 10⁻¹⁶ Ω m² along a, 37.6 along b and 38.7 along c, with a harmonic mean of 24.8.", "The mean plasma frequency is 2.13 eV for the majority spin and 1.77 eV for the minority spin, which add in squares. In these sums the two spins have 0.19 and 0.15 states per eV and atom, with root-mean-square velocities of 3.76 and 3.56 × 10⁵ m/s. With one relaxation time, the current's spin polarisation is 18%, in favour of the majority spin."]}, "run_times": {"this_property": ["r²SCAN single point with band energies, 3 runs (10 atoms, 600 k-points, spin-polarised): from 20 s (bands at 96 k-points) to 53 s (bands at 320 k-points) on 16 vCPUs (AMD EPYC), summing to 1.8 min.", "BoltzTraP2, band interpolation and Boltzmann transport, 2 runs (10 atoms, 13 bands): 4 s (96 irreducible k-points) and 5 s (238 irreducible k-points) on 4 vCPUs (Intel Xeon).", "Together these used 30 vCPU-minutes."]}}